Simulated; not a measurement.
{"fragment": "HCOO", "formula": "CHO2", "covered_by": "(MeCp)*, 3 in the cell, or 1.6 a nm²", "abbreviations": {"MeCp": "methylcyclopentadienyl, C6H7"}, "face": "Ir(211)", "about": "Part of a network of reactions for the thermal atomic layer deposition of Ir on itself. The slab was cut from the crystal at rev-vdW-DF2's lattice (a = 3.859 Å), and is 8.5 Å thick, with its lowest 50% of atoms held. It has (111) terraces three atoms wide, between (100) steps. In rev-vdW-DF2's tests of this slab with Cl, CO and an adatom, a finer k-mesh than the energies' moved an energy of adsorption by up to 0.008 eV (0.4%), a wider cell (where the site was the same) by 0.009 eV (0.5%), and more held layers by 0.02 eV (1.2%), where the percentages are of those energies' mean size.", "method": "Plane-wave PAW DFT in our DFT code. rev-vdW-DF2 made the structures and vibrations, from starts that learned potentials proposed, and r²SCAN+rVV10, optB88-vdW and RPBE are single points on those structures. optB88-vdW is close kin to rev-vdW-DF2, so their agreement shows little. RPBE has no dispersion, so it binds large fragments too weakly, to the slab and to each other. A star marks what is adsorbed. Energies are electronic, with no zero-point energy unless they say so. PET-MAD ran with D3 dispersion. The slab is Ir120, with its lowest 60 atoms held, in a cell of 1.82 nm² by 25 Å, with a dipole correction. Its k-mesh is 2×2 shifted for structures and 2×2 shifted for energies, which are extrapolated from a Gaussian smearing of 0.2 eV. Each energy had a search for lower electronic states. rev-vdW-DF2's also tested for a magnet, and the other methods have spin only where it found one. In a bond or a structure the slab's atoms are marked (s) and the layer's (l), and z is from the slab's highest atom under the layer alone. Atoms count as bonded within 1.22 times the sum of their covalent radii plus 0.1 Å, and hollows of different stacking aren't told apart. Wavenumbers are with the slab held still, so by the reduced mass the stretch of a bond to one of its atoms is too low, by up to about half where that atom is much the lighter. The layer is held still too, so the stretch of a heavy atom's bond to one of its light atoms can be several times too low. The layer's copies are spectators, and whatever the equation names is added to them. Every structure has that same count, which stay whole on the slab but are arranged anew, and its energy is taken against the layer alone, as its own search arranged it, which needn't be the lowest way. What is added can squeeze the spectators into the rest of a small cell, which can cost more than on a wide face at this coverage. Only a metal atom that is added, bare or in a complex, may bond to spectators, and not if one of its ligands is their like. Any other bond to one counts as another species, and so as another step. Whether such a layer would form, or last at a process's temperature, isn't tested here.", "the_layer_alone_in_rev-vdW-DF2": {"copies_by_their_bonds": {"C to 1 Ir (×5)": 2, "C to 1 Ir (×4)": 1}}, "known_errors": ["Against 9 binding energies of H, O and small molecules on Ru, Rh and Ir, derived from measurements, the mean absolute error was 0.33 eV (29% of the mean size) in rev-vdW-DF2, 0.49 (43%) in r²SCAN+rVV10, 0.33 (29%) in optB88-vdW and 0.29 (25%) in RPBE. In rev-vdW-DF2, all of them were too strong. RPBE's error is mostly that of NH₃ and two alkanes, which it binds too weakly or not at all. In rev-vdW-DF2, 7 differences between them of over 0.2 eV (0.61 on average) were 25% off, and 100% had the right sign. So rev-vdW-DF2 missed our pass mark (0.2 eV and 25%, with differences under 50% off and 85% right in sign). Trends between faces are barely tested. No measured case had a halogen, a precursor or a large ligand, or was on Mo or a compound.", "That check is of clean faces. Among spectators only two values were checked, water's binding among O on Ru and CO's barrier to burning among O on Rh (with 0.44 of a layer, against the measured 0.5), and the mean absolute error was 0.18 eV (20% of the mean size) in rev-vdW-DF2, 0.33 (37%) in r²SCAN+rVV10, 0.18 (21%) in optB88-vdW and 0.27 (30%) in RPBE. These are too few for a pass.", "A lower arrangement may exist. A fragment that is no step's reactant has seldom had such a start.", "Of 161 random states and tops on covered faces, a search twice as long from another seed found one lower by over 0.1 eV for 29 (18%), by 1.12 eV at most, and only a higher one for 25. It found one for 1 of the 2 that had none.", "In 14 random cases with no spin in the narrower cells, VASP's r²SCAN+rVV10 gave the saddles' heights over their two ends within 0.008 eV of this program's on average (1.0% of their mean size), and 0.04 eV at worst."], "search": "The learned potential PET-MAD relaxed 66 starts, and then 32 changes to the lowest. Some were set aside, as it broke up (2 starts); it bonded to a spectator (1 start). Another learned potential relaxed the lowest again. DFT relaxed 4 of the proposed structures.", "reaction": "2 H2O(g) + CH4(g) → HCOO* + 3.5 H2(g)", "its_energy_eV": {"covered": {"rev-vdW-DF2": 0.42, "r²SCAN+rVV10": 0.45, "optB88-vdW": 0.29, "RPBE": 1.26, "range": "0.97 eV, 160% of their mean size (0.16 eV without RPBE)", "signs": "agree"}, "clean": {"rev-vdW-DF2": 0.42, "r²SCAN+rVV10": 0.46, "optB88-vdW": 0.32, "RPBE": 1.18}}, "rise_from_the_clean_face_eV": {"rev-vdW-DF2": 0.0, "r²SCAN+rVV10": -0.01, "optB88-vdW": -0.03, "RPBE": 0.07, "range": "0.10 eV, of values near zero (0.03 eV without RPBE)", "signs": "too near zero to tell"}, "in_rev-vdW-DF2": {"bonded": "O to 1 Ir (×2)", "bonded_on_the_clean_face": "O to 1 Ir (×2)", "bonds_to_the_slab_Å": {"O1–Ir(s)": [2.09], "O4–Ir(s)": [2.09]}, "own_bonds_Å": {"O1–C2": 1.27, "C2–H3": 1.1, "C2–O4": 1.27}, "bader_charge_e": -0.57, "bader_charges_e": {"O1": -1.09, "C2": 1.56, "H3": 0.07, "O4": -1.1}, "work_function_eV": {"the_layer_alone": 4.12, "with_it": 4.01}, "wavenumbers_cm-1": "59 128 148 326 334 374 746 933 1280 1328 1493 2957", "to_the_nearest_spectators_Å": ["O4–H(l) 2.68", "C2–C(l) 3.74", "O1–H(l) 5.45"], "structure_Å": "O1 0.00 0.00 2.02; C2 0.22 -1.12 2.57; H3 0.25 -1.12 3.68; O4 0.42 -2.24 2.01; Ir(s) -0.14 0.23 -0.06; Ir(s) 0.40 -2.46 -0.06; H(l) -0.71 -4.66 2.10; C(l) -3.44 -1.80 2.22; H(l) 4.49 3.09 2.11"}, "notes": ["Some of the clean face's values are from a cell of another width."], "run_times": ["a search for a fragment's layers with the learned potential PET-MAD (224 atoms): 5,634 s on 16 vCPUs (AMD EPYC).", "anneals by molecular dynamics, and relaxations with a learned potential, and not DFT (159 atoms): 67 s on one shared H100.", "relaxations with a learned potential, and not DFT, 2 runs (159 to 163 atoms): 1 to 2 s each on one shared H100.", "rev-vdW-DF2 relaxation of a slab in our DFT code, 8 runs (159 to 163 atoms): 378 to 920 s each on 16 vCPUs (AMD EPYC, Intel Xeon).", "rev-vdW-DF2 single point on a slab in our DFT code, with a search for lower electronic states, 4 runs (159 to 163 atoms): 77 to 551 s each on 16 vCPUs (AMD EPYC).", "a search for a fragment's poses with the learned potential PET-MAD (124 atoms): 633 s on 16 vCPUs (AMD EPYC).", "a search for a fragment's poses among spectators with the learned potential PET-MAD (163 atoms): 720 s on 16 vCPUs (AMD EPYC).", "r²SCAN+rVV10 single point on a slab in our DFT code, with a search for lower electronic states, 2 runs (159 to 163 atoms): 283 to 339 s each on 16 vCPUs (AMD EPYC).", "optB88-vdW single point on a slab in our DFT code, with a search for lower electronic states, 2 runs (159 to 163 atoms): 84 to 210 s each on 16 vCPUs (AMD EPYC, Intel Xeon).", "RPBE single point on a slab in our DFT code, with a search for lower electronic states, 2 runs (159 to 163 atoms): 82 to 87 s each on 16 vCPUs (AMD EPYC).", "rev-vdW-DF2 force constants of an adsorbate by finite differences in our DFT code (163 atoms): 1,895 s on 16 vCPUs (AMD EPYC)."]}